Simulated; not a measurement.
{"series": "Co(tmeda)(CH3)Cl* + H* → Co(tmeda)Cl* + CH4* (tmeda is tetramethylethylenediamine, C6H16N2), on the clean faces of conductors", "what_changes": "the face", "about": "These values are gathered from the members' own records, and the series may have further members that aren't given here. A pair of members is compared in the methods that have both. The methods disagree on it if two put it in opposite orders, each by more than any stated margin, and it's otherwise too close to tell if one is within that margin. Signs are counted likewise. A percentage is null where the mean size is within the margin. Agreement between methods doesn't show that they're right.", "quantities": [{"quantity": "the reaction's energy, in eV", "methods_and_checks": ["Plane-wave PAW DFT. rev-vdW-DF2 made the structures and vibrations, from starts that learned potentials proposed, and r²SCAN+rVV10, optB88-vdW and RPBE are single points on those structures. optB88-vdW is close kin to rev-vdW-DF2, so their agreement shows little, and RPBE has no dispersion, so it binds large fragments too weakly. A star marks what is adsorbed. Each fragment is alone in its cell on a clean face, where a film that grows is crowded and rough. Energies are electronic, with no zero-point energy unless they say so. Against 9 binding energies of H, O and small molecules on Ru, Rh and Ir, derived from measurements, the mean absolute error was 0.33 eV (29% of the mean size) in rev-vdW-DF2, 0.49 (43%) in r²SCAN+rVV10, 0.33 (29%) in optB88-vdW and 0.29 (25%) in RPBE. In rev-vdW-DF2, all of them were too strong. RPBE's error is mostly that of NH₃ and two alkanes, which it binds too weakly or not at all. In rev-vdW-DF2, 7 differences between them of over 0.2 eV (0.61 on average) were 25% off, and 100% had the right sign. So rev-vdW-DF2 missed our pass mark (0.2 eV and 25%, with differences under 50% off and 85% right in sign). Trends between faces are barely tested. No measured case had a halogen, a precursor or a large ligand, or was on Mo or a compound. In all 26 whole reactions that were checked against tabulated enthalpies (of metal halides, carbonyls and RuO₄), all four methods put the way from the gaseous precursor to the film too far uphill, by a mean 1.6 to 1.9 eV a molecule (47% to 57% of the mean size). Their spread doesn't show this error, and how it's shared among the steps is unknown."], "members": [{"member": "Co(0001)", "note": "Co(tmeda)Cl* has a pose 0.29 eV lower in rev-vdW-DF2 that counts as broken, though its Co–Cl distance is only 2.90 Å, so its energy depends on where a bond is taken to end.", "rev-vdW-DF2": -0.46, "r²SCAN+rVV10": -0.26, "optB88-vdW": -0.56, "RPBE": -1.14}, {"member": "CoAl(110)", "note": "Co(tmeda)(CH3)Cl* has a moment, but r²SCAN+rVV10 would make the whole slab a magnet. So that method ran without spin, and its energy includes rev-vdW-DF2's change with spin, of -0.05 eV. Co(tmeda)Cl* has a moment, but r²SCAN+rVV10 would make the whole slab a magnet. So that method ran without spin, and its energy includes rev-vdW-DF2's change with spin, of -0.22 eV.", "rev-vdW-DF2": -0.31, "optB88-vdW": -0.58}]}, {"quantity": "the barrier, as the rise from the reactants to the highest of them, the top and the products, in eV"}]}